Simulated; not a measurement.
{"property": "binding energies and charge levels of a defect pair", "host": "β-Ga₂O₃", "formula": "Ga2O3", "space_group": "C2/m", "defect": "Al on a site of Ga next to an interstitial O", "symbol": "Al_Ga–O_i", "method": "The defects' values and the gaps are calculated by DFT, and not measured. The main ones are the hybrid HSE06's, with PBE0's and r²SCAN's beside them where those were obtained. The program is the DFT code, a plane-wave PAW code, at 420 eV, with one mean-value k-point in each supercell. In every functional the cell is held at r²SCAN's lattice, and the host's sites and the distances between them are r²SCAN's. At each charge r²SCAN relaxed many starts in the small cell (sites, bonds made or broken, spins and random moves), and the best of those in the main cell. HSE06 then relaxed the best few at the charges that might be stable, with further starts where a carrier might settle on one atom. PBE0, whose gap is wider, relaxed HSE06's lowest states again. Charged cells have Kumagai and Oba's correction (Phys. Rev. B 89, 195205), by our own code, with the static permittivity. Band edges are the perfect crystal's in the same functional, a hybrid's from a coarse mesh plus r²SCAN's change to a fine one, and they aren't shifted to the measured gap. As a check of the size, r²SCAN's lowest structures were relaxed again in the large cell. There is no spin–orbit coupling, dispersion term or vibrational energy. Each run's spin is collinear and fixed. Open shells with no net spin were tried only on dangling bonds in a covalent crystal, or where some moments had turned over by themselves. Holes on separate anions were mostly tried only with parallel spins, so their net spin is undecided.", "known_error": "Against 60 measured levels of pairs, most of them in Si and none a deep one in an oxide, this method's HSE06 missed by 0.09 eV on average and by at most 0.42, so close levels or spins may be in the wrong order, and 14 of the 60 came out metastable or at or beyond a band's edge. Against 18 measured binding energies HSE06 missed by 0.21 eV on average and by at most 0.74, nearly always binding too strongly. Other functionals' values weren't checked against measurements. Levels in wide-gap oxides and nitrides are probably less sure, since they move with the share of exact exchange. The large cell moved about 95% of r²SCAN's levels and bindings by 0.09 eV or less, though it tends to move a layered host's further. Searching 61 defects again, with three times the random moves, found a lower state in HSE06 for 5 of them, by 0.2 to 0.5 eV, and at 7 of 183 stable charges.", "definitions": "The two parts are nearest neighbours of their kinds of site, and an interstitial lies beside its partner or on an atom beside it. A binding energy is the separate parts' energy less the pair's, so it's positive where they attract. At a fixed charge the parts share it in the cheapest way that their counted states allow, which may leave a hole (h⁺) or an electron (e⁻) to the crystal. At a given Fermi level each has its own stable charge, and electrons come and go at that level. A neutral defect is the lowest of its neutral state and its charged ones with their carriers given to the crystal, at the band's edge or self-trapped. Each charge has the lowest sites, shape and spin that were found for it, so a level may join states on unlike sites. Levels are thermodynamic. Stable charges, structures and unlabelled values are HSE06's. A level at or just beyond an edge is of a localised state, and may lie inside the real gap, above all where HSE06's is too narrow. Another functional's values are for the same charges, from its own valence band, and may lie outside its own gap. They're left out where no such state was obtained in it, or its lowest isn't counted. A state isn't counted if a carrier has over 30% of its weight spread on the far half of the atoms, so shallow, hydrogen-like levels are missing, and such a donor or acceptor shows as charged across the gap. Nor is one in which the host breaks down at an extreme charge, by joining its anions with more holes than the parts bring or by further atoms leaving their sites, though most that have a milder charge's shape do count, as do most pairs with v_O at +2. Such states weren't searched in full. A state's energy is its cell's less the perfect cell's, with its electrons exchanged at the valence band's top and no reservoir for its atoms. Its nearest atoms are in Å from its middle. An atom's moment is the spin in its share of the cell, which can be a neighbour's dangling bond's. A small v is a vacancy.", "notes_with_values_in_HSE06_unless_they_name_another_method": ["Some of these results are doubtful; see the notes after them."], "band_gap_eV": {"HSE06": 4.18, "PBE0": 4.9, "r2SCAN": 3.03}, "binding_energies": {"at_fixed_charge": [{"reaction": "Al_Ga(0) + O_i(+1) + h⁺ → Al_Ga–O_i(+2)", "binding_eV": {"HSE06": 0.24}}, {"reaction": "Al_Ga(0) + O_i(+1) → Al_Ga–O_i(+1)", "binding_eV": {"HSE06": 0.12, "PBE0": 0.12, "r2SCAN": 0.1, "r2SCAN_in_the_large_cell": 0.1}}, {"reaction": "Al_Ga(0) + O_i(0) → Al_Ga–O_i(0)", "binding_eV": {"HSE06": 0.12, "PBE0": 0.12, "r2SCAN": 0.12, "r2SCAN_in_the_large_cell": 0.11}}, {"reaction": "Al_Ga(0) + O_i(-2) → Al_Ga–O_i(-2)", "binding_eV": {"HSE06": 0.19, "PBE0": 0.19, "r2SCAN": 0.18, "r2SCAN_in_the_large_cell": 0.2}}], "by_fermi_level_in_HSE06": [{"fermi_level": "the host's own trapped hole's", "reaction": "Al_Ga(0) + O_i(+1) → Al_Ga–O_i(+2) + e⁻", "binding_eV": {"HSE06": 0.24}}, {"fermi_level": "mid-gap", "reaction": "Al_Ga(0) + O_i(0) → Al_Ga–O_i(0)", "binding_eV": {"HSE06": 0.12}}, {"fermi_level": "the conduction band's bottom", "reaction": "Al_Ga(0) + O_i(-2) → Al_Ga–O_i(-2)", "binding_eV": {"HSE06": 0.19}}], "between_neutral_defects_in_HSE06": {"binding_eV": {"HSE06": 0.12}, "with_their_carriers_in_the_crystal": []}}, "stable_charges_in_HSE06": [2, 1, 0, -2], "charge_transition_levels": [{"transition": "(+2/+1)", "above_valence_band_eV": {"HSE06": 0.35, "PBE0": 0.72, "r2SCAN": -0.46, "r2SCAN_in_the_large_cell": -0.4}, "below_conduction_band_in_HSE06_eV": 3.83}, {"transition": "(+1/0)", "above_valence_band_eV": {"HSE06": 1.46, "PBE0": 1.85, "r2SCAN": 0.63, "r2SCAN_in_the_large_cell": 0.64}, "below_conduction_band_in_HSE06_eV": 2.72}, {"transition": "(0/-2)", "above_valence_band_eV": {"HSE06": 3.26, "PBE0": 3.65, "r2SCAN": 2.31, "r2SCAN_in_the_large_cell": 2.3}, "below_conduction_band_in_HSE06_eV": 0.93}], "levels_of_metastable_charges_between": [{"transition": "(0/-1)", "above_valence_band_eV": {"HSE06": 3.58, "r2SCAN": 2.47}, "below_conduction_band_in_HSE06_eV": 0.6}, {"transition": "(-1/-2)", "above_valence_band_eV": {"HSE06": 2.93, "r2SCAN": 2.15}, "below_conduction_band_in_HSE06_eV": 1.25}], "parts_alone": {"Al_Ga": {"stable_charges_in_HSE06": [0], "charge_transition_levels": []}, "O_i": {"stable_charges_in_HSE06": [1, 0, -2], "charge_transition_levels": [{"transition": "(+1/0)", "above_valence_band_eV": {"HSE06": 1.45, "PBE0": 1.84, "r2SCAN": 0.64, "r2SCAN_in_the_large_cell": 0.65}, "below_conduction_band_in_HSE06_eV": 2.73}, {"transition": "(0/-2)", "above_valence_band_eV": {"HSE06": 3.29, "PBE0": 3.69, "r2SCAN": 2.34, "r2SCAN_in_the_large_cell": 2.34}, "below_conduction_band_in_HSE06_eV": 0.89}], "levels_of_metastable_charges_between": [{"transition": "(0/-1)", "above_valence_band_eV": {"HSE06": 3.55, "PBE0": 3.94, "r2SCAN": 2.43, "r2SCAN_in_the_large_cell": 2.43}, "below_conduction_band_in_HSE06_eV": 0.64}, {"transition": "(-1/-2)", "above_valence_band_eV": {"HSE06": 3.04, "PBE0": 3.43, "r2SCAN": 2.25, "r2SCAN_in_the_large_cell": 2.26}, "below_conduction_band_in_HSE06_eV": 1.15}]}}, "states": [{"method": "HSE06", "charge": 2, "stable_for_fermi_levels_eV": [0.0, 0.35], "net_spin_μB": 2, "structure": "One Al lies between the sites, with 6 O at 1.78 to 2.22 Å and 1 Ga at 2.55 Å. One O lies 0.80 Å from a 3-fold site of O, with 1 O at 1.19 Å. A 4-fold site of Ga is empty, 1.36 Å from the Al and 1.64 Å from the O. Those two atoms are 2.95 Å apart. Of the host's other atoms, these have drawn apart: O–Ga from 1.94 to 3.03 Å. Its largest moments, in μB, are 0.90 on O and 0.89 on O.", "energy_eV": {"HSE06": 2678.436}, "of_which_Kumagai_Oba_correction_eV": 0.58, "nearest_atoms": ["O -0.68 0.41 -1.30", "Al 0.61 -0.21 1.28", "O -0.64 -0.78 -1.29", "O 1.09 -1.65 0.34", "O 1.08 1.25 0.35", "O -1.18 -0.20 1.45", "O 2.61 -0.20 1.97", "O 0.55 -1.57 2.97", "O 0.55 1.19 3.00", "Ga 0.03 1.54 -3.13", "O -2.87 1.31 -0.51", "O -0.33 2.88 -1.79", "Ga 1.68 -0.20 3.59"], "next_state_found": {"method": "HSE06", "higher_by_eV": {"HSE06": 0.31}, "net_spin_μB": 2, "structure": "One Al lies on a 6-fold site of Ga, with 6 O at 1.84 to 1.97 Å. One O lies 0.87 Å from a 3-fold site of O, with 1 O at 1.28 Å and 1 Al at 1.97 Å. Those two atoms are 1.97 Å apart. Its largest moments, in μB, are 0.79 on O, 0.59 on O and 0.45 on O."}}, {"method": "HSE06", "charge": 1, "stable_for_fermi_levels_eV": [0.35, 1.46], "net_spin_μB": 1, "structure": "One Al lies on a 6-fold site of Ga, with 6 O at 1.84 to 1.98 Å. One O lies 0.81 Å from a 3-fold site of O, with 1 O at 1.30 Å and 1 Al at 1.91 Å. Those two atoms are 1.91 Å apart. Its largest moments, in μB, are 0.51 on O and 0.41 on O.", "energy_eV": {"HSE06": 2678.787}, "of_which_Kumagai_Oba_correction_eV": 0.164, "nearest_atoms": ["O -0.30 0.48 0.77", "Al 0.30 -0.48 -0.77", "O -0.08 1.74 0.95", "O 0.45 -1.80 -2.03", "O 2.09 -0.29 -0.26", "O -0.01 -1.85 0.49", "O -1.59 -0.34 -1.26", "O 0.44 1.17 -1.87", "Ga 0.58 1.30 2.85", "O -2.57 -0.28 1.81", "O 1.41 -0.28 2.65"], "next_state_found": {"method": "HSE06", "higher_by_eV": {"HSE06": 0.23}, "net_spin_μB": 1, "structure": "One Al lies 0.39 Å from a 4-fold site of Ga, with 5 O at 1.73 to 2.19 Å. One O lies 0.84 Å from a 3-fold site of O, with 1 O at 1.30 Å, 1 Ga at 2.04 Å and 1 Al at 2.19 Å. Those two atoms are 2.19 Å apart. Of the host's other atoms, these have drawn apart: O–Ga from 1.94 to 2.88 Å. Its largest moments, in μB, are 0.51 on O and 0.39 on O."}}, {"method": "HSE06", "charge": 0, "stable_for_fermi_levels_eV": [1.46, 3.26], "net_spin_μB": 0, "structure": "One Al lies on a 6-fold site of Ga, with 6 O at 1.86 to 2.04 Å. One O lies 0.85 Å from a 3-fold site of O, with 1 O at 1.42 Å and 1 Ga at 1.90 Å. Those two atoms are 2.81 Å apart. Of the host's other atoms, these have drawn apart: Ga–O from 1.94 to 2.69 Å.", "energy_eV": {"HSE06": 2680.249}, "of_which_Kumagai_Oba_correction_eV": 0, "nearest_atoms": ["O -0.48 1.15 0.66", "Al 0.48 -1.15 -0.66", "O 0.25 -0.06 0.83", "O 2.32 -1.06 -0.29", "O 0.16 -2.57 0.55", "O 0.61 -2.49 -1.98", "Ga 0.42 2.18 -0.66", "O -1.38 -1.02 -1.20", "O 0.60 0.47 -1.88", "Ga 0.65 0.45 2.58", "O -1.51 2.13 -1.37", "Ga -2.75 2.03 0.04", "O -2.50 2.08 1.86", "O 0.07 3.67 0.56"], "next_state_found": {"method": "HSE06", "higher_by_eV": {"HSE06": 0.04}, "net_spin_μB": 0, "structure": "One Al lies on a 6-fold site of Ga, with 6 O at 1.83 to 2.02 Å. One O lies 0.87 Å from a 3-fold site of O, with 1 O at 1.41 Å and 1 Al at 1.83 Å. Those two atoms are 1.83 Å apart."}}, {"method": "HSE06", "charge": -1, "stable_for_fermi_levels_eV": null, "net_spin_μB": 1, "structure": "One O lies between the sites, with 4 Ga at 1.99 to 2.54 Å and 2 O at 2.12 to 2.13 Å. One Al lies on a 6-fold site of Ga, with 6 O at 1.81 to 2.02 Å. Those two atoms are 3.47 Å apart. Its largest moments, in μB, are 0.69 on O, 0.17 on O and 0.16 on O.", "energy_eV": {"HSE06": 2683.829}, "of_which_Kumagai_Oba_correction_eV": 0.135}, {"method": "HSE06", "charge": -2, "stable_for_fermi_levels_eV": [3.26, 4.18], "net_spin_μB": 0, "structure": "One O lies between the sites, with 4 Ga at 2.03 to 2.07 Å and 3 O at 2.37 to 2.40 Å. One Al lies on a 6-fold site of Ga, with 6 O at 1.76 to 1.99 Å. Those two atoms are 4.01 Å apart. Of the host's other atoms, these have drawn together: O–Ga from 3.30 to 2.19 Å.", "energy_eV": {"HSE06": 2686.759}, "of_which_Kumagai_Oba_correction_eV": 0.535, "nearest_atoms": ["O -0.69 1.56 1.06", "Al 0.69 -1.56 -1.06", "O 0.56 -0.24 0.10", "O 2.56 -1.56 -0.73", "O 0.32 -2.98 0.18", "O 0.79 -2.99 -2.35", "O 0.79 -0.14 -2.41", "O -1.22 -1.52 -1.59", "Ga 0.49 1.55 -0.60", "Ga -2.39 1.58 -0.07", "Ga 0.51 0.13 1.91", "Ga 0.52 3.00 1.92", "O 0.58 3.33 0.12", "O -3.00 1.58 1.70", "O 1.66 1.56 2.30", "O -1.18 1.57 -1.60"], "next_state_found": {"method": "HSE06", "higher_by_eV": {"HSE06": 0.19}, "net_spin_μB": 0, "structure": "One O lies between the sites, with 1 Al at 1.93 Å, 3 Ga at 2.04 to 2.11 Å and 4 O at 2.33 to 2.58 Å. One Al lies on a 4-fold site of Ga, with 5 O at 1.78 to 1.93 Å. Those two atoms are 1.93 Å apart. Of the host's other atoms, these have drawn together: O–Ga from 3.30 to 2.21 Å."}}], "search": {"charges_tried": [-4, -3, -2, -1, 0, 1, 2], "r2SCAN_relaxations_in_the_small_cell": 481, "r2SCAN_relaxations_in_the_main_cell": 46, "HSE06_relaxations": 40}, "host_crystal": {"lattice": "relaxed in r²SCAN", "primitive_cell_Å": ["0.0000 3.0389 0.0000", "-1.3883 0.0000 5.6397", "6.1273 -1.5195 0.0024"], "atoms_Å": ["Ga 0.7000 0.0000 1.6630", "Ga 4.0390 1.5195 3.9792", "Ga 3.9246 0.0000 1.0480", "Ga 0.8144 1.5195 4.5941", "O 1.1667 0.0000 3.4363", "O 3.5723 1.5195 2.2059", "O 2.0360 0.0000 0.3591", "O 2.7030 1.5195 5.2830", "O 5.0319 0.0000 4.2674", "O -0.2929 1.5195 1.3748"], "static_permittivity_in_r2SCAN_xx_yy_zz": [10.2, 10.4, 12.2], "supercells": {"small": {"atoms": 80, "nearest_image_Å": 9.5}, "main": {"atoms": 170, "nearest_image_Å": 12.6, "matrix": [[-2, -2, -1], [-4, 1, 0], [1, -1, -2]], "k_point": [0.23, -0.188, -0.083]}, "large": {"atoms": 340, "nearest_image_Å": 16.3}}}, "notes_on_the_results": {"notes_with_values_in_HSE06_unless_they_name_another_method": ["Al_Ga–O_i(+2) has a state in which atoms of the host have joined or left their sites to take the further holes, which isn't counted. It would lie under the less positive charges for a Fermi level below 0.47 eV. The state that is given lies 0.12 eV above it.", "O_i(+2) has a state in which atoms of the host have joined or left their sites to take the further holes, which isn't counted. It would lie under the less positive charges for a Fermi level below 0.57 eV.", "In HSE06 the host traps a hole by itself, 0.24 eV from the band's edge, so a further one that a defect holds no more than 0.05 eV deeper isn't counted."]}, "run_times": ["search of many r²SCAN relaxations, four at a time, in the small cell, 11 runs (80 to 81 atoms): 608 to 3,552 s each on 16 vCPUs (AMD EPYC).", "r²SCAN relaxation, in the main cell, 47 runs: 52 to 379 s each on 8 vCPUs (AMD EPYC, Intel Xeon).", "HSE06 band edges, in the primitive cell (10 atoms): 16 s on 32 vCPUs (AMD EPYC).", "r²SCAN band edges, in the primitive cell, 2 runs (10 atoms): 4 to 44 s each on 32 vCPUs (AMD EPYC).", "HSE06 relaxation, in the main cell, 41 runs: 7 to 30 s each on one H100.", "HSE06 relaxation, in the main cell, which ended unfinished: 35 s on one H100.", "r²SCAN relaxation, in the large cell: 58 s on 32 vCPUs (AMD EPYC).", "r²SCAN relaxation, in the large cell, 4 runs: 6 to 12 s each on one H100.", "PBE0 relaxation, in the main cell, 5 runs: 6 to 11 s each on one H100.", "PBE0 band edges, in the primitive cell (10 atoms): 13 s on 32 vCPUs (AMD EPYC)."]}